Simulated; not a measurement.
{"formula": "Co2Ir", "space_group": "C2/m", "property": "magnetic ground state among collinear orders", "method": {"name": "r²SCAN", "program": "dft", "known_error": "On metals of V to Ni other than oxides and halides in our tests, it told rightly whether a magnet has a net moment or is an antiferromagnet in 82 of 96, made strong magnets' net moments 14% too large on average, and gave moments to 13 of 22 that have no magnetic order. Its competing phases and elements may have used any of our builds. Put on one zero, their energies agreed within 0.13 meV per atom in nine of ten, but about one magnetic run in fifty ended in another state."}, "notes": ["The moments are spins alone, and a site's is that within a sphere whose radius is about 0.4 of its atom's shortest bond.", "A label such as Co1 counts that element's sites, in the structure's order.", "The values with spin–orbit coupling rest on a further run, with no atom moved and the spins started along c. All the others leave it out.", "Moments that are too large can reverse the polarisation's sign, as they do in iron.", "r²SCAN puts the magnetic metals Cr, Fe and Co too low in energy beside many of their compounds, so one that has been made can seem unstable, most of all where that element is among its competing phases.", "In our tests r²SCAN made most magnetic metals' net moments too large, a few by over half. A weak moment can be several times too large, and even a large one may not be real.", "The magnetic orders were compared without spin–orbit coupling, which is strong on Ir, and can change which is lowest."], "caution": "Some of these results are doubtful; see the notes after them.", "structure": {"cell": {"a": 8.138, "b": 3.68, "c": 5.185, "beta": 107.5}, "sites": [["Co", "2a", 0, 0, 0], ["Co", "2c", 0, 0, 0.5], ["Co", "4i", 0.3322, 0, 0.1625], ["Ir", "4i", 0.3375, 0, 0.6769]], "relaxed_in": "r²SCAN", "starting_structure": "a calculated one from the Alexandria database"}, "values": {"magnetic_order": "ferromagnetic", "kind_of_order_is_decided_in_this_method": true, "net_moment_μB_per_formula_unit": 4.87, "magnetisation_T": 1.53, "site_moments_μB": {"Co1": 2.05, "Co2": 2.13, "Co3": 2.14, "Ir": 0.81}, "spin_polarisation_at_fermi_level_percent": -53, "with_spin_orbit": {"sizes_of_spin_moments_μB": {"Co": 2.1, "Ir": 0.78}, "net_spin_moment_μB_per_formula_unit": 4.81}, "without_it_on_the_same_k_points": {"sizes_of_spin_moments_μB": {"Co": {"from": 2.05, "to": 2.15}, "Ir": 0.82}, "net_spin_moment_μB_per_formula_unit": 4.89}, "list_of_orders": [{"order": "parallel spins", "energy_meV_per_magnetic_atom": 0}, {"order": "spins opposed in half of the Co1–Co3 pairs at 2.58 Å and none of the Co3–Co3 pairs at 2.58 Å (0.1 μB on Ir)", "energy_meV_per_magnetic_atom": 112}, {"order": "spins opposed in none of the Co3–Ir pairs at 2.53 Å, none of the Co1–Ir pairs at 2.57 Å, 1/3 of the Co1–Co3 pairs at 2.58 Å, all of the Co3–Co3 pairs at 2.58 Å and none of the Co2–Ir pairs at 2.59 Å (0.3 μB on Ir)", "energy_meV_per_magnetic_atom": 118}, {"order": "spins opposed in all of the Co3–Ir pairs at 2.53 Å, none of the Co1–Ir pairs at 2.57 Å, 2/3 of the Co1–Co3 pairs at 2.58 Å, all of the Co3–Co3 pairs at 2.58 Å and none of the Co2–Ir pairs at 2.59 Å (0.2 μB on Ir)", "energy_meV_per_magnetic_atom": 202}]}, "ground_state": {"method": "r²SCAN", "program": "dft", "energy_above_hull_meV_per_atom": 51}, "notes_on_the_results": {"notes": ["By their coarse meshes of k-points, the list's energies can be several meV off.", "The polarisation is averaged over about 0.1 eV, and is negative since it favours the minority spin.", "Another structure of this formula, one from Alexandria in space group Cm, lies 30 meV per atom below the crystal.", "This is the lowest state found from 24 collinear starts. The list's distances and energies, per Co, are from rougher runs with fewer k-points, on the structure relaxed from parallel spins. With the two compared states relaxed and with the full k-points, the best other state lies 93 meV per Co higher. The list leaves out further states, from +124 up."]}}